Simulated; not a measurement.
{"formula": "CaIrIn4", "space_group": "Pmma", "property": "surface energy and work function", "of": {"face": "(2 1 1)", "termination": "IrIn, with Ca at 0.60 Å beneath it as cut"}, "method": {"name": "r²SCAN on a slab", "program": "dft", "known_error": "In our r²SCAN tests, work functions were 0.2 eV too low on average and up to 0.7 (37 faces of 16 crystals), and five elements' mean surface energies within 21% of measurement; compounds' are untested."}, "notes": ["The surface stress is rough: in our test on one face of a metal, it went from 0.8 to 1.9 N/m with the mesh and the thickness.", "The slab is bare and stoichiometric. A learned potential (PET-OMat) chose its cut and starting positions, from which r²SCAN relaxed it. A reconstruction may have been missed, and no other thickness was tried.", "The values leave out spin–orbit coupling."], "structure": {"cell": {"a": 8.7, "b": 4.267, "c": 7.494}, "sites": [["Ca", "2e", 0.25, 0, 0.4017], ["Ir", "2e", 0.25, 0, 0.8057], ["In", "2a", 0, 0, 0], ["In", "2f", 0.25, 0.5, 0.0668], ["In", "4j", 0.0652, 0.5, 0.6854]], "relaxed_in": "r²SCAN", "starting_structure": "a calculated one from the Materials Project", "slab": {"atoms": 48, "thickness_A": 11.3, "surface_cell": {"a": 8.62, "b": 12.19, "gamma": 69.7}}}, "values": {"surface_energy_J_per_m2": 0.88, "work_function_eV": 4.02, "tensile_surface_stress_averaged_over_directions_N_per_m": 1.3, "outer_atoms_move_out_from_slab_middle_A": {"Ir": -0.37, "In": -0.23}}, "ground_state": {"method": "r²SCAN", "program": "dft", "energy_above_hull_meV_per_atom": 0, "magnetic_order": "none"}, "notes_on_the_results": {"notes": ["The cut breaks 14.2 In–In (3.09 to 3.31 Å), 12.2 Ca–In (3.29 to 3.71 Å) and 8.1 Ir–In (2.62 to 2.90 Å) bonds per nm², for the two new faces together."]}, "run_times": {"this_property": ["The learned potential PET-OMat, first guess at the structure, which DFT may not use (12 atoms): 11 s on 4 vCPUs (AMD EPYC).", "The learned potential PET-OMat, screening and relaxations of candidate slabs, 3 runs (at most 112 atoms): from 57 s (1 face) to 6.0 min (13 faces) on 16 vCPUs (AMD EPYC), summing to 8.0 min.", "r²SCAN relaxation in a fixed cell, 4 runs (cell with vacuum): from 25 s (24 atoms, 45 k-points, 4 steps) to 84 s (48 atoms, 27 k-points, 7 steps) on 16 vCPUs (AMD EPYC), summing to 4.1 min.", "r²SCAN single point, 8 runs: from 16 s (12 atoms, 819 k-points) to 2.0 min (48 atoms, 35 k-points, cell with vacuum) on 16 vCPUs (AMD EPYC), summing to 7.3 min.", "Together these used 5.2 vCPU-hours.", "These runs were for 4 cuts of its faces together."]}}